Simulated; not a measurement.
{"formula": "C6H13ClN2", "space_group": "Cmc2_1", "property": "refractive index and optical absorption", "method": {"name": "r²SCAN+rVV10 by independent particles, moved to HSE06's gap, without excitons, local fields, phonons or spin–orbit coupling", "program": "dft", "known_error": "In our tests on three crystals of molecules or rare-gas atoms the refractive index was 6 to 9% too high, partly because their relaxed cells are denser than the measured ones."}, "notes": ["The onsets rest on HSE06's gap, which is too narrow in such crystals, and leave out excitons, which lower a real edge and so take back much of that error, or reverse it. In our two tests, that gap lay 0.3 and 0.4 eV above the measured edge of absorption.", "Coordinates of k are in the reciprocal axes of the conventional cell.", "The remaining notes are on the crystal's structure and ground state.", "In a crystal of molecules, the gap in r²SCAN+rVV10 was typically 35 to 45% narrower than by G₀W₀ in our tests."], "structure": {"cell": {"a": 7.064, "b": 10.1, "c": 9.806}, "sites": [["C", "4a", 0, 0.0377, 0], ["C", "4a", 0, 0.1675, 0.0832], ["C", "8b", 0.1682, 0.1409, 0.8168], ["C", "8b", 0.174, 0.2724, 0.897], ["H", "4a", 0, 0.3716, 0.0341], ["H", "8b", 0.1265, 0.0189, 0.5252], ["H", "8b", 0.1267, 0.1765, 0.1456], ["H", "8b", 0.172, 0.3591, 0.8307], ["H", "8b", 0.1627, 0.1607, 0.7075], ["H", "8b", 0.205, 0.2242, 0.4659], ["H", "8b", 0.2053, 0.4172, 0.3387], ["N", "4a", 0, 0.0634, 0.8527], ["N", "4a", 0, 0.2793, 0.9837], ["Cl", "4a", 0, 0.4392, 0.5964]], "relaxed_in": "r²SCAN+rVV10", "starting_structure": "a measured one from the Crystallography Open Database"}, "values": {"refractive_index_at_long_wavelengths": 1.64, "electronic_permittivity": 2.7, "refractive_index_at_589_nm": 1.66, "refractive_index_at_589_nm_by_polarisation": {"along a": 1.65, "along b": 1.67, "along c": 1.66}, "birefringence_at_long_wavelengths": 0.019, "birefringence_at_589_nm": 0.021, "abbe_number": 61, "onset_of_direct_absorption_at_1_per_μm_eV": 6.41, "onset_above_band_gap_eV": 0.16, "onset_of_direct_absorption_at_10_per_μm_eV": 7.19, "direct_absorption_at_589_nm_per_μm": 0, "efficiency_of_an_ideal_solar_cell_0.5_μm_thick_by_direct_absorption_percent": 0.0}, "ground_state": {"method": "r²SCAN+rVV10", "program": "dft", "energy_above_hull_meV_per_atom": 156, "magnetic_order": "none"}, "notes_on_the_results": {"notes": ["Every transition is moved up by 1.10 eV, which makes the least direct gap 6.25 eV, as in HSE06. That is also its band gap.", "The transition across r²SCAN+rVV10's least direct gap, at a point near k = (0, 0.44, 0), is weak: its Kane energy 2|p|²/m is 0.07 eV, as a mean over polarisations (0.00 along a, 0.05 along b and 0.17 along c). The first transition at that point whose mean Kane energy is 1 eV or more lies 1.08 eV higher.", "Some polarisation reaches 1 per μm at 6.34 eV, and at 6.51 eV all of them do, a spread of 0.18 eV. By axis, it is first reached at 6.51 eV along a, 6.40 eV along b and 6.34 eV along c.", "Up to 13 eV, the mean ε₂, smoothed by 0.1 eV, has peaks of 1.5 at 7.8 eV, 2.2 at 9.8 eV and 3.6 at 12.3 eV.", "The remaining notes are on the crystal's structure and ground state.", "Its volume ends 8% smaller than in the measured structure from which it began. The calculation leaves out thermal and zero-point expansion."]}, "run_times": {"this_property": ["HSE06 single point with band energies (44 atoms, 18 k-points, bands at 6 k-points): 32 s on 16 vCPUs (Intel Xeon).", "r²SCAN+rVV10 single point with independent-particle optics (44 atoms, 48 k-points, 24-point k-mesh for the optics, 148 bands, k·p interpolation between the k-points): 24 s on 16 vCPUs (AMD EPYC).", "r²SCAN+rVV10 single point with independent-particle optics (44 atoms, 48 k-points, 1 k-point for the optics, 67 empty bands): 17 s on 16 vCPUs (AMD EPYC).", "Together these used 19 vCPU-minutes."]}}